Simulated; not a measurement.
{"formula": "Ba6Fe8S15", "space_group": "I4/m", "property": "infrared spectrum", "method": {"name": "r²SCAN, from the harmonic vibrations at Γ and the Born charges, with those charges from Berry phases, and with the electronic permittivity in PBEsol+U (U = 3.5 eV on Fe)", "program": "dft", "known_error": "In our tests of r²SCAN on 200 measured infrared and Raman lines of 41 crystals, half of the frequencies were within 1.6% and nine in ten within 7%, soft ones worst, but no intensity was compared with a measurement; none of those tests was on a magnet."}, "notes": ["By symmetry, the optical modes are 11Ag + 10Bg + 9Eg, seen in Raman spectra alone; 10Au + 13Eu, seen in infrared spectra alone; and 9Bu, seen in neither.", "Only a few kinds of bond are examined in naming a mode's motion, so it may also stretch others.", "The lines are at their harmonic, transverse frequencies. Stability away from Γ wasn't calculated. Intensities are areas, averaged over directions and for a mole of the formula as it's written. A relative one has the largest as 100, and is null where symmetry forbids the line. Brackets give the direction of the field that is absorbed. Only the main shares of the kinetic energy are given.", "The remaining notes are on the crystal's structure and ground state.", "r²SCAN's large moments can open a gap in a chalcogenide or pnictide of Fe, Co or Ni that is really a metal, as FeSe is, though a real gap may also be over twice as wide.", "r²SCAN can choose the wrong magnetic order, or give one to a crystal that really has none."], "caution": "Some of these results are doubtful; see the notes after them.", "values": {"infrared_active_lines": 23, "strongest_line_cm-1": 254, "its_intensity_km_per_mol": 2409, "total_intensity_km_per_mol": 9892, "highest_polar_longitudinal_frequency_cm-1": 386, "lines": [{"frequency_cm-1": 53, "symmetry": "Eg", "relative_intensity": null, "raman_active": true, "kinetic_energy": "Ba 95%"}, {"frequency_cm-1": 56, "symmetry": "Bu", "relative_intensity": null, "raman_active": false, "kinetic_energy": "Ba 95%"}, {"frequency_cm-1": 65, "symmetry": "Eu (⊥ c)", "relative_intensity": 0, "raman_active": false, "kinetic_energy": "Ba 89%"}, {"frequency_cm-1": 65, "symmetry": "Eg", "relative_intensity": null, "raman_active": true, "kinetic_energy": "Ba 80%"}, {"frequency_cm-1": 67, "symmetry": "Ag", "relative_intensity": null, "raman_active": true, "kinetic_energy": "Ba 81%"}, {"frequency_cm-1": 67, "symmetry": "Bg", "relative_intensity": null, "raman_active": true, "kinetic_energy": "Ba 81%"}, {"frequency_cm-1": 71, "symmetry": "Eu (⊥ c)", "relative_intensity": 5, "raman_active": false, "kinetic_energy": "Ba 65%, Fe 20%"}, {"frequency_cm-1": 72, "symmetry": "Au (∥ c)", "relative_intensity": 6, "raman_active": false, "kinetic_energy": "Ba 77%"}, {"frequency_cm-1": 82, "symmetry": "Ag", "relative_intensity": null, "raman_active": true, "kinetic_energy": "Ba 95%"}, {"frequency_cm-1": 83, "symmetry": "Bg", "relative_intensity": null, "raman_active": true, "kinetic_energy": "Ba 91%"}, {"frequency_cm-1": 84, "symmetry": "Au (∥ c)", "relative_intensity": 5, "raman_active": false, "kinetic_energy": "Ba 64%, Fe 20%, S 16%"}, {"frequency_cm-1": 94, "symmetry": "Eu (⊥ c)", "relative_intensity": 40, "raman_active": false, "kinetic_energy": "Ba 55%, S 23%, Fe 22%"}, {"frequency_cm-1": 95, "symmetry": "Eg", "relative_intensity": null, "raman_active": true, "kinetic_energy": "Fe 55%, S 35%"}, {"frequency_cm-1": 95, "symmetry": "Au (∥ c)", "relative_intensity": 5, "raman_active": false, "kinetic_energy": "S 54%, Fe 46%"}, {"frequency_cm-1": 95, "symmetry": "Ag", "relative_intensity": null, "raman_active": true, "kinetic_energy": "Fe 51%, S 37%"}, {"frequency_cm-1": 97, "symmetry": "Bu", "relative_intensity": null, "raman_active": false, "kinetic_energy": "Fe 51%, S 49%"}, {"frequency_cm-1": 101, "symmetry": "Bu", "relative_intensity": null, "raman_active": false, "kinetic_energy": "S 49%, Fe 49%"}, {"frequency_cm-1": 102, "symmetry": "Bg", "relative_intensity": null, "raman_active": true, "kinetic_energy": "S 44%, Fe 40%, Ba 17%"}, {"frequency_cm-1": 104, "symmetry": "Eu (⊥ c)", "relative_intensity": 0, "raman_active": false, "kinetic_energy": "Fe 44%, S 40%, Ba 15%"}, {"frequency_cm-1": 115, "symmetry": "Ag", "relative_intensity": null, "raman_active": true, "kinetic_energy": "Ba 83%"}, {"frequency_cm-1": 116, "symmetry": "Eu (⊥ c)", "relative_intensity": 2, "raman_active": false, "kinetic_energy": "Fe 45%, S 42%"}, {"frequency_cm-1": 119, "symmetry": "Au (∥ c)", "relative_intensity": 0, "raman_active": false, "kinetic_energy": "Fe 49%, S 44%"}, {"frequency_cm-1": 119, "symmetry": "Eg", "relative_intensity": null, "raman_active": true, "kinetic_energy": "S 52%, Fe 36%"}, {"frequency_cm-1": 122, "symmetry": "Bg", "relative_intensity": null, "raman_active": true, "kinetic_energy": "Fe 58%, S 39%"}, {"frequency_cm-1": 127, "symmetry": "Bu", "relative_intensity": null, "raman_active": false, "kinetic_energy": "Fe 60%, S 40%"}, {"frequency_cm-1": 142, "symmetry": "Bu", "relative_intensity": null, "raman_active": false, "kinetic_energy": "S 69%, Fe 29%"}, {"frequency_cm-1": 142, "symmetry": "Ag", "relative_intensity": null, "raman_active": true, "kinetic_energy": "S 77%, Fe 17%"}, {"frequency_cm-1": 147, "symmetry": "Eg", "relative_intensity": null, "raman_active": true, "kinetic_energy": "S 59%, Fe 40%"}, {"frequency_cm-1": 150, "symmetry": "Eu (⊥ c)", "relative_intensity": 8, "raman_active": false, "kinetic_energy": "S 68%, Fe 30%"}, {"frequency_cm-1": 151, "symmetry": "Ag", "relative_intensity": null, "raman_active": true, "kinetic_energy": "Fe 48%, S 36%, Ba 16%"}, {"frequency_cm-1": 158, "symmetry": "Bg", "relative_intensity": null, "raman_active": true, "kinetic_energy": "S 79%, Fe 19%"}, {"frequency_cm-1": 159, "symmetry": "Au (∥ c)", "relative_intensity": 16, "raman_active": false, "kinetic_energy": "S 76%, Fe 23%"}, {"frequency_cm-1": 169, "symmetry": "Eu (⊥ c)", "relative_intensity": 27, "raman_active": false, "kinetic_energy": "S 93%"}, {"frequency_cm-1": 171, "symmetry": "Eg", "relative_intensity": null, "raman_active": true, "kinetic_energy": "Fe 62%, S 37%"}, {"frequency_cm-1": 190, "symmetry": "Ag", "relative_intensity": null, "raman_active": true, "kinetic_energy": "Fe 61%, S 39%"}, {"frequency_cm-1": 196, "symmetry": "Eu (⊥ c)", "relative_intensity": 14, "raman_active": false, "kinetic_energy": "S 89%"}, {"frequency_cm-1": 200, "symmetry": "Bg", "relative_intensity": null, "raman_active": true, "kinetic_energy": "S 82%"}, {"frequency_cm-1": 204, "symmetry": "Eu (⊥ c)", "relative_intensity": 10, "raman_active": false, "kinetic_energy": "S 92%"}, {"frequency_cm-1": 204, "symmetry": "Ag", "relative_intensity": null, "raman_active": true, "kinetic_energy": "S 84%"}, {"frequency_cm-1": 210, "symmetry": "Bg", "relative_intensity": null, "raman_active": true, "kinetic_energy": "Fe 62%, S 38%"}, {"frequency_cm-1": 217, "symmetry": "Au (∥ c)", "relative_intensity": 7, "raman_active": false, "kinetic_energy": "S 92%"}, {"frequency_cm-1": 250, "symmetry": "Bu", "relative_intensity": null, "raman_active": false, "kinetic_energy": "S 89%", "motion": "stretches Fe–S"}, {"frequency_cm-1": 254, "symmetry": "Au (∥ c)", "relative_intensity": 100, "raman_active": false, "kinetic_energy": "S 73%, Fe 27%", "motion": "stretches Fe–S"}, {"frequency_cm-1": 263, "symmetry": "Eg", "relative_intensity": null, "raman_active": true, "kinetic_energy": "S 70%, Fe 30%", "motion": "stretches Fe–S"}, {"frequency_cm-1": 266, "symmetry": "Eu (⊥ c)", "relative_intensity": 53, "raman_active": false, "kinetic_energy": "S 80%, Fe 20%", "motion": "stretches Fe–S"}, {"frequency_cm-1": 272, "symmetry": "Bu", "relative_intensity": null, "raman_active": false, "kinetic_energy": "S 68%, Fe 32%", "motion": "stretches Fe–S"}, {"frequency_cm-1": 285, "symmetry": "Eg", "relative_intensity": null, "raman_active": true, "kinetic_energy": "S 67%, Fe 32%", "motion": "stretches Fe–S"}, {"frequency_cm-1": 287, "symmetry": "Ag", "relative_intensity": null, "raman_active": true, "kinetic_energy": "S 58%, Fe 42%", "motion": "stretches Fe–S"}, {"frequency_cm-1": 289, "symmetry": "Au (∥ c)", "relative_intensity": 32, "raman_active": false, "kinetic_energy": "S 61%, Fe 39%", "motion": "stretches Fe–S"}, {"frequency_cm-1": 295, "symmetry": "Au (∥ c)", "relative_intensity": 11, "raman_active": false, "kinetic_energy": "S 58%, Fe 42%", "motion": "stretches Fe–S"}, {"frequency_cm-1": 296, "symmetry": "Bu", "relative_intensity": null, "raman_active": false, "kinetic_energy": "S 60%, Fe 40%", "motion": "stretches Fe–S"}, {"frequency_cm-1": 296, "symmetry": "Bg", "relative_intensity": null, "raman_active": true, "kinetic_energy": "S 52%, Fe 47%", "motion": "stretches Fe–S"}, {"frequency_cm-1": 312, "symmetry": "Bu", "relative_intensity": null, "raman_active": false, "kinetic_energy": "S 73%, Fe 27%", "motion": "stretches Fe–S"}, {"frequency_cm-1": 317, "symmetry": "Eg", "relative_intensity": null, "raman_active": true, "kinetic_energy": "S 71%, Fe 29%", "motion": "stretches Fe–S"}, {"frequency_cm-1": 318, "symmetry": "Eu (⊥ c)", "relative_intensity": 21, "raman_active": false, "kinetic_energy": "S 76%, Fe 24%", "motion": "stretches Fe–S"}, {"frequency_cm-1": 319, "symmetry": "Au (∥ c)", "relative_intensity": 24, "raman_active": false, "kinetic_energy": "S 87%", "motion": "stretches Fe–S"}, {"frequency_cm-1": 323, "symmetry": "Ag", "relative_intensity": null, "raman_active": true, "kinetic_energy": "S 74%, Fe 26%", "motion": "stretches Fe–S"}, {"frequency_cm-1": 336, "symmetry": "Bg", "relative_intensity": null, "raman_active": true, "kinetic_energy": "S 82%, Fe 18%", "motion": "stretches Fe–S"}, {"frequency_cm-1": 369, "symmetry": "Eu (⊥ c)", "relative_intensity": 15, "raman_active": false, "kinetic_energy": "S 74%, Fe 26%", "motion": "stretches Fe–S"}, {"frequency_cm-1": 378, "symmetry": "Bg", "relative_intensity": null, "raman_active": true, "kinetic_energy": "S 68%, Fe 32%", "motion": "stretches Fe–S"}, {"frequency_cm-1": 385, "symmetry": "Eu (⊥ c)", "relative_intensity": 9, "raman_active": false, "kinetic_energy": "S 74%, Fe 26%", "motion": "stretches Fe–S"}, {"frequency_cm-1": 387, "symmetry": "Ag", "relative_intensity": null, "raman_active": true, "kinetic_energy": "S 71%, Fe 29%", "motion": "stretches Fe–S"}]}, "structure": {"cell": {"a": 11.55, "c": 10.15}, "sites": [["Ba", "4e", 0, 0, 0.3044], ["Ba", "8h", 0.1266, 0.2516, 0], ["Fe", "16i", 0.0636, 0.3452, 0.3703], ["S", "2a", 0, 0, 0], ["S", "4c", 0, 0.5, 0], ["S", "8h", 0.3065, 0.6105, 0], ["S", "16i", 0.078, 0.7233, 0.2304]], "relaxed_in": "r²SCAN", "starting_structure": "a measured one from the Crystallography Open Database"}, "ground_state": {"method": "r²SCAN", "program": "dft", "energy_above_hull_meV_per_atom": 14, "magnetic_order": "antiferromagnetic"}, "notes_on_the_results": {"notes": ["Those differ slightly, which adds to the error of any difference between the runs, and can by itself fail a check.", "HSE06 gave no electronic permittivity. One of its runs stopped before its end. So PBEsol stood in for HSE06, with a U of 3.5 eV on Fe. In our tests PBEsol+U's value was 8 to 34% above HSE06's in seven magnets, and 81% in one with a narrow gap, so it doesn't compare well with another crystal's in HSE06.", "The Born charges, as means over directions and each element's atoms, are 2.92 for Ba, 1.69 for Fe and −2.07 for S. A line's dipole needn't follow from the mean Born charges, since their principal values run from 1.93 to 3.75 for Ba, from 0.64 to 2.95 for Fe and from −2.99 to −0.12 for S."]}, "run_times": {"this_property": ["r²SCAN finite-difference Γ-point phonons with their ground state (58 atoms, 36 k-points, spin-polarised): 3.9 h on 16 vCPUs (AMD EPYC).", "r²SCAN single point with Berry-phase polarisation, 10 runs (58 atoms, 4×4×4 k-mesh, spin-polarised): 84 s to 9.7 min each on 16 vCPUs, summing to 47 min.", "r²SCAN single point with Berry-phase polarisation, 18 runs (58 atoms, 4×4×4 k-mesh, spin-polarised): 3.2 to 12 min each on 32 vCPUs (Intel Xeon), summing to 98 min.", "HSE06 single point, unfinished (58 atoms, 8 k-points, spin-polarised): 5.0 h on 16 vCPUs (AMD EPYC).", "PBEsol+U single point (58 atoms, 8 k-points, spin-polarised): 76 s on 16 vCPUs (AMD EPYC).", "PBEsol+U search for the lowest filling of the orbitals (58 atoms, 2 k-points, spin-polarised, light settings): 6.7 min on 16 vCPUs (AMD EPYC).", "PBEsol+U single point, 2 runs (58 atoms, spin-polarised): 24 s (8 k-points) and 28 s (36 k-points) on 16 vCPUs (AMD EPYC).", "PBEsol+U single point with band energies, 2 runs (58 atoms, 36 k-points, bands at 77 k-points, spin-polarised): 96 s to 1.7 min each on 16 vCPUs (AMD EPYC).", "PBEsol+U DFPT permittivity and Born charges with their ground state (58 atoms, 36 k-points, spin-polarised): 11 h on 32 vCPUs (Intel Xeon).", "Together these used 550 vCPU-hours."]}}